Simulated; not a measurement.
{"formula": "BaCaGa4O8", "space_group": "Imm2", "property": "lattice thermal conductivity", "of": {"temperature_K": 600}, "method": {"name": "the phonons' Boltzmann equation with three-phonon, four-phonon and isotope scattering, and wave-like tunnelling between branches, on forces from r²SCAN", "program": "The DFT code, phono3py 4.13 and FourPhonon 1.3, with our own scripts for the force constants", "known_error": "In our test of r²SCAN near 300 K on 7 crystals with such strongly damped phonons, it was typically a factor of 1.4 from the measured value, and mostly too low."}, "notes": ["The conductivity is a mean over directions, for the perfect lattice as it is at 0 K, whether or not that survives to this temperature.", "The force constants were fitted to the forces in 100 randomly displaced supercells, with Born charges found by perturbation theory with r²SCAN.", "The strongest bonds set the cubic forces' share, which says little of a loosely held atom.", "The carriers' medians are weighted by the heat that each mode carries, and that of the free path needn't be the product of the other two. These medians follow whichever modes still carry the heat, so more scattering can raise them.", "Branches are counted from the lowest at each wavevector.", "The phonons' mesh has 630 wavevectors, and a listed mode's share of the heat is that of all its equivalent wavevectors together. The modes nearest Γ also stand for the longer waves that the mesh misses, so their shares, and those of the lowest frequencies, depend on the mesh. The four-phonon rates are sampled at random, so the lifetime and share of a mode that is scattered mostly that way can be far off.", "Tunnelling between branches is in the conductivity, and is left out of the shares of the heat and of the medians.", "The grains' walls are taken to scatter every phonon.", "An element's sites are numbered in the order in which the structure lists them.", "Wavevectors q are in the reciprocal axes of the conventional cell. After ≡ comes the shortest equivalent one.", "The remaining notes are on the crystal's structure and ground state.", "The gap in r²SCAN is typically 20 to 30% too narrow, by our tests."], "caution": "Some of these results are doubtful; see the notes after them.", "values": {"conductivity_W_per_m_K": 1.6, "conductivity_by_axis_W_per_m_K": {"a": 1.6, "b": 1.6, "c": 1.6}, "isotopically_pure_conductivity_W_per_m_K": 1.6, "conductivity_in_100_nm_grains_W_per_m_K": 1.4, "frequency_below_which_heat_is_carried_in_100_nm_grains_cm-1": {"50%": 56, "90%": 266}, "percent_of_heat_by_the_lowest_three_branches_in_100_nm_grains": 64, "lattice_thermal_diffusivity_mm2_per_s": 0.58, "isochoric_heat_capacity_MJ_per_m3_K": 2.75, "heat_carriers": {"median_free_path_nm": 11, "median_speed_km_per_s": 2.6, "median_lifetime_ps": 3.9, "percent_of_heat_capacity_that_carries_half_the_heat": 0.55}, "frequency_below_which_heat_is_carried_cm-1": {"50%": 49, "90%": 244}, "percent_of_heat_by_frequency_cm-1": {"0 to 50": 52, "50 to 100": 19, "100 to 150": 8, "150 to 200": 5, "200 to 250": 5, "250 to 300": 2, "300 to 350": 2, "350 to 400": 1, "over 400": 4}, "percent_of_heat_by_branch": {"1": 23, "2": 29, "3": 17, "4": 1, "5": 1, "6": 2, "7 to 42": 26}, "modes_that_carry_the_most_heat": [{"branch": 2, "at": "q = (1/7, 0, 1/9)", "equivalent_wavevectors": 4, "frequency_cm-1": 30, "speed_km_per_s": 3.1, "lifetime_ps": 16, "percent_of_heat": 3.3}, {"branch": 1, "at": "q = (0, 0, 1/9)", "equivalent_wavevectors": 2, "frequency_cm-1": 20, "speed_km_per_s": 2.8, "lifetime_ps": 32, "percent_of_heat": 3.2}, {"branch": 3, "at": "q = (1/7, 0, 0)", "equivalent_wavevectors": 2, "frequency_cm-1": 31, "speed_km_per_s": 5.3, "lifetime_ps": 12, "percent_of_heat": 3.2}, {"branch": 3, "at": "q = (0, 0, 1/9)", "equivalent_wavevectors": 2, "frequency_cm-1": 42, "speed_km_per_s": 5.5, "lifetime_ps": 7.4, "percent_of_heat": 2.9}, {"branch": 2, "at": "q = (0, 1/5, 0)", "equivalent_wavevectors": 2, "frequency_cm-1": 21, "speed_km_per_s": 2.8, "lifetime_ps": 22, "percent_of_heat": 2.3}, {"branch": 1, "at": "q = (1/7, 1/5, 0)", "equivalent_wavevectors": 4, "frequency_cm-1": 27, "speed_km_per_s": 2.8, "lifetime_ps": 13, "percent_of_heat": 2.2}, {"branch": 2, "at": "q = (1/7, 1/5, 0)", "equivalent_wavevectors": 4, "frequency_cm-1": 30, "speed_km_per_s": 3.1, "lifetime_ps": 10, "percent_of_heat": 2.1}, {"branch": 2, "at": "q = (1/7, 1/5, 1/9)", "equivalent_wavevectors": 8, "frequency_cm-1": 36, "speed_km_per_s": 2.9, "lifetime_ps": 6.4, "percent_of_heat": 2.0}], "heat_capacity_weighted_anharmonic_linewidth_percent_of_frequency": 5.7, "cubic_forces_at_classical_thermal_displacements_percent_of_harmonic": 25, "four_phonon_percent_of_heat_carrying_phonons_scattering": 19, "tunnelling_percent_of_conductivity": 34}, "structure": {"cell": {"a": 8.235, "b": 9.185, "c": 5.159}, "sites": [["Ba", "2a", 0, 0, 0], ["Ca", "2b", 0, 0.5, 0.4207], ["Ga", "8e", 0.2084, 0.3325, 0.9495], ["O", "4c", 0.1925, 0, 0.5633], ["O", "4d", 0, 0.3262, 0.0786], ["O", "8e", 0.2047, 0.3345, 0.5918]], "relaxed_in": "r²SCAN", "starting_structure": "a measured one from the Crystallography Open Database"}, "ground_state": {"method": "r²SCAN", "program": "dft", "energy_above_hull_meV_per_atom": 0, "magnetic_order": "none"}, "notes_on_the_results": {"notes": ["The conductivity would be 19% higher without four-phonon scattering, and unchanged in the relaxation-time approximation.", "Our own correction for the longest sound waves, which phono3py's mesh samples poorly, gives 10% of the conductivity.", "Tunnelling isn't calculated again for the mean values without four-phonon scattering, with one isotope of each element and in grains, but is held at 0.55 W/(m K).", "By the fitted force constants, the lowest optical mode at Γ is 81 cm⁻¹, moving the atoms mostly along c, with 76% of its kinetic energy on Ba and 14% on Ga; and the lowest mode of the waves that double the cell, at the zone-boundary point q = (0, 0, 1) ≡ (0, 1, 0), is 51 cm⁻¹, with 48% of its kinetic energy on O (36% on O1) and 39% on Ga.", "At 600 K its phonons are strongly damped. Heat then also shifts their frequencies, which is left out, and can change the value by a third or more.", "A separate calculation of its harmonic spectrum, by frozen waves, found no imaginary mode at its own wavevectors."]}, "run_times": {"this_property": ["Drawing of randomly displaced supercells: 1 s on 4 vCPUs (Intel Xeon).", "r²SCAN single point, 48 runs: from 11 s (42 atoms, 4 k-points) to 25 s (56 atoms, 4 k-points) on 4 vCPUs (AMD EPYC), summing to 15 min.", "r²SCAN single point, 56 runs: from 7 s (42 atoms, 12 k-points) to 24 s (70 atoms, 12 k-points) on 16 vCPUs (AMD EPYC), summing to 11 min.", "r²SCAN DFPT permittivity and Born charges with their ground state (14 atoms, 45 k-points, further k-points of its own for the field's response): 12 s on 16 vCPUs (AMD EPYC).", "phono3py and FourPhonon, phonon Boltzmann transport with three-phonon scattering and randomly sampled four-phonon processes, after a fit of force constants to given forces (14 atoms, 630 three-phonon q-points): 4.6 min on 16 vCPUs (Intel Xeon).", "Together these used 5.3 vCPU-hours."]}}